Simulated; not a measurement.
{"formula": "C16H19BrN2O", "space_group": "P-1", "property": "band gap", "method": {"name": "HSE06, without phonons or spin–orbit coupling, but for the values that name the coupling", "program": "dft", "known_error": "In our tests on crystals of molecules or rare-gas atoms, HSE06's gap was 2 to 4.6 eV narrower than our G₀W₀'s and 3.8 narrower than one measured band gap, though 0.3 above one edge of absorption."}, "notes": ["HSE06's band edges were sought on its k-mesh, at points where the ground state's bands lie at or near their edges, and where its own levels pointed to a narrower gap. So a place that symmetry doesn't fix is usually taken from those bands, and is only rough.", "Coordinates of k are in the reciprocal axes of the conventional cell."], "structure": {"cell": {"a": 6.758, "b": 10.378, "c": 10.643, "alpha": 108.13, "beta": 98.04, "gamma": 100.89}, "sites": [["C", "2i", 0.034, 0.0622, 0.3363], ["C", "2i", 0.0573, 0.647, 0.6614], ["C", "2i", 0.1774, 0.9037, 0.6792], ["C", "2i", 0.1861, 0.7941, 0.7472], ["C", "2i", 0.1889, 0.1543, 0.4675], ["C", "2i", 0.1843, 0.3085, 0.5101], ["C", "2i", 0.2265, 0.3713, 0.8543], ["C", "2i", 0.2606, 0.3409, 0.0826], ["C", "2i", 0.2693, 0.5552, 0.0814], ["C", "2i", 0.2741, 0.675, 0.0477], ["C", "2i", 0.2819, 0.4207, 0.2158], ["C", "2i", 0.2895, 0.5596, 0.2174], ["C", "2i", 0.3047, 0.8007, 0.1532], ["C", "2i", 0.3147, 0.375, 0.3348], ["C", "2i", 0.322, 0.6879, 0.322], ["C", "2i", 0.3305, 0.8073, 0.2886], ["H", "2i", 0.0162, 0.9528, 0.3278], ["H", "2i", 0.053, 0.5782, 0.7209], ["H", "2i", 0.0564, 0.3255, 0.5604], ["H", "2i", 0.1, 0.0714, 0.2503], ["H", "2i", 0.1293, 0.6035, 0.5774], ["H", "2i", 0.1328, 0.8287, 0.8423], ["H", "2i", 0.0632, 0.3386, 0.8055], ["H", "2i", 0.1591, 0.1179, 0.5507], ["H", "2i", 0.3044, 0.4562, 0.8252], ["H", "2i", 0.2207, 0.8691, 0.5806], ["H", "2i", 0.2578, 0.6715, 0.9439], ["H", "2i", 0.2951, 0.999, 0.7408], ["H", "2i", 0.3105, 0.8962, 0.1306], ["H", "2i", 0.327, 0.3747, 0.5805], ["H", "2i", 0.344, 0.1453, 0.4552], ["H", "2i", 0.3449, 0.7864, 0.772], ["H", "2i", 0.3457, 0.6924, 0.4265], ["H", "2i", 0.2976, 0.2841, 0.8213], ["H", "2i", 0.3581, 0.9081, 0.3681], ["O", "2i", 0.4843, 0.3578, 0.3763], ["N", "2i", 0.1547, 0.3572, 0.3957], ["N", "2i", 0.2539, 0.4198, 0.0001], ["Br", "2i", 0.2339, 0.1486, 0.0119]], "relaxed_in": "r²SCAN+rVV10", "starting_structure": "a measured one from the Crystallography Open Database"}, "values": {"band_gap_eV": 4.22, "gap_type": "indirect", "valence_top_at": "zone-boundary point k = (0, 0.5, 0)", "conduction_bottom_at": "near k = (0.17, −0.09, 0.23)", "least_direct_gap_eV": 4.28, "least_direct_gap_at": "Γ", "band_gap_with_spin_orbit_eV": 4.22}, "ground_state": {"method": "r²SCAN+rVV10", "program": "dft", "energy_above_hull_meV_per_atom": 181, "band_gap_eV": 3.47, "magnetic_order": "none"}, "notes_on_the_results": {"notes": ["Spin–orbit coupling doesn't change the gap in r²SCAN on this structure, and so is taken not to change HSE06's.", "The remaining notes are on the crystal's structure and ground state.", "Its volume ends 8% smaller than in the measured structure from which it began. The calculation leaves out thermal and zero-point expansion."]}, "run_times": {"this_property": ["HSE06 single point with band energies (78 atoms, 12 k-points, bands at 8 k-points): 50 s on 32 vCPUs (Intel Xeon).", "r²SCAN single point, 2 runs (78 atoms): 15 s (60 k-points) and 17 s (16 k-points) on 16 vCPUs.", "r²SCAN single point with band energies, 3 runs (78 atoms, 16 k-points): from 16 s (bands at 52 k-points) to 59 s (bands at 78 k-points) on 16 vCPUs, summing to 1.8 min.", "r²SCAN+SOC single point with band energies (78 atoms, 16 k-points, with a search for the band edges over many further k-points): 27 s on 16 vCPUs (AMD EPYC).", "Together these used 72 vCPU-minutes.", "Of these, the runs added for a study of the band edges with spin–orbit coupling (methods run: r²SCAN, r²SCAN+SOC) used 45 vCPU-minutes.", "A calculation may also rest on runs that weren't added for it."]}}